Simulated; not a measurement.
{"formula": "ErZn", "space_group": "Pm-3m", "property": "plasma frequency and Fermi velocity", "method": {"name": "r²SCAN", "program": "Our DFT code and BoltzTraP2 26.3.1", "known_error": "In our tests on 28 metals, its plasma frequencies missed the measured ones by 13% in the median and were mostly too high, most of all in the magnets Fe and FeSn, at 1.7 and 2.6 times the measured."}, "notes": ["BoltzTraP2 interpolated the bands from 168 irreducible k-points. The sums over the Fermi surface are at 300 K, without spin–orbit coupling. The plasma frequency is Drude's, unscreened. All electrons are taken to have one mean free path λ, which isn't calculated. Correlations that make electrons heavier are left out.", "The remaining notes are on the crystal's structure and ground state.", "Er is calculated as trivalent, with its 4f electrons held in the core, so their moment and levels are left out. Its PAW file is pslibrary's, regenerated with an added f projector that was set by agreement with VASP."], "structure": {"cell": {"a": 3.509}, "sites": [["Er", "1a", 0, 0, 0], ["Zn", "1b", 0.5, 0.5, 0.5]], "relaxed_in": "r²SCAN", "starting_structure": "a calculated one from the Materials Project"}, "values": {"plasma_frequency_eV": 4.68, "rms_fermi_velocity_1e5_m_per_s": 4.6, "resistivity_times_mean_free_path_1e-16_ohm_m2": 11.1}, "ground_state": {"method": "r²SCAN", "program": "our DFT code", "energy_above_hull_meV_per_atom": 0, "magnetic_order_without_4f_moments": "none"}, "notes_on_the_results": {"notes": ["On their own k-mesh, these sums have 0.86 states per eV and atom at the Fermi level."]}, "run_times": {"this_property": ["Our DFT code, r²SCAN single point with band energies, 3 runs (2 atoms, 11×11×11 k-mesh): from 5 s (bands at 84 k-points) to 10 s (bands at 320 k-points) on 4 vCPUs (AMD EPYC), summing to 21 s.", "BoltzTraP2, band interpolation and Boltzmann transport, 2 runs (2 atoms, 3 bands): 6 s (84 irreducible k-points) and 8 s (168 irreducible k-points) on 4 vCPUs (Intel Xeon).", "Together these used 2.3 vCPU-minutes."]}}